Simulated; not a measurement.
{"formula": "Cs2NaCrF6", "space_group": "R-3m", "property": "dielectric response", "method": {"name": "r²SCAN+U (U = 1 eV on Cr) finite displacements for the vibrations and the Born charges, by forces and Berry phases, and HSE06 perturbation theory for the electronic permittivity, at 0 K, in its magnetic order", "program": "dft", "known_error": "In our tests of this method on magnetic insulators in which HSE06 gave a value, most of them with a U, the electronic permittivity was typically 5% from the measured one (12 crystals, whose mean errors reached 10%), and the static one typically 7% (15, many measured at room temperature, whose mean errors reached 21%)."}, "notes": ["Perturbation theory here doesn't take r²SCAN with spin, so the electronic permittivity is HSE06's, on the same structure.", "The indices and the reflectance, at normal incidence, hold well below the gap and above the vibrations, and the polarisability is by Clausius and Mossotti's relation. A single permittivity is a mean over directions, and the single index and the reflectance follow from the mean electronic permittivity. The principal indices are listed lowest first, and the birefringence is their spread.", "Tensors have x along a and y in the plane of a and b, and a Born tensor is that of the atom at its site's listed position, with a row for each direction of the field. An element's sites are numbered in the structure's order.", "The listed frequencies are harmonic, at Γ and transverse, with each degenerate set given once. Stability away from Γ wasn't calculated.", "The remaining notes are on the crystal's structure and ground state.", "In our tests on five chlorides and bromides, the gap in r²SCAN with a U was up to 1.5 eV too narrow. We have tested no fluoride, whose gap may be several eV too narrow.", "r²SCAN+U can choose the wrong magnetic order, or give one to a crystal that really has none."], "caution": "The crystal's structure or ground state is in some doubt; see the notes after the results.", "values": {"static_permittivity": 6.09, "electronic_permittivity": 2.25, "ionic_permittivity": 3.84, "refractive_index": 1.5, "principal_refractive_indices": [1.497, 1.502, 1.502], "birefringence": 0.005, "reflectance_below_the_gap": 0.04, "electronic_polarisability_Å3_per_formula_unit": 11.9, "static_permittivity_tensor": [[5.9, 0, 0], [0, 5.9, 0], [0, 0, 6.47]], "electronic_permittivity_tensor": [[2.26, 0, 0], [0, 2.26, 0], [0, 0, 2.24]], "born_charges_e": [{"site": "Cs1", "mean": 1.35, "tensor": [[1.37, 0, 0], [0, 1.37, 0], [0, 0, 1.31]]}, {"site": "Cs2", "mean": 1.37, "tensor": [[1.4, 0, 0], [0, 1.4, 0], [0, 0, 1.31]]}, {"site": "Na", "mean": 1.14, "tensor": [[1.11, 0, 0], [0, 1.11, 0], [0, 0, 1.21]]}, {"site": "Cr1", "mean": 2.9, "tensor": [[2.89, 0, 0], [0, 2.89, 0], [0, 0, 2.92]]}, {"site": "Cr2", "mean": 2.92, "tensor": [[2.95, 0, 0], [0, 2.95, 0], [0, 0, 2.87]]}, {"site": "F1", "mean": -1.13, "tensor": [[-1.24, 0.19, 0.38], [0.19, -1.03, -0.22], [0.33, -0.19, -1.13]]}, {"site": "F2", "mean": -1.13, "tensor": [[-1.25, 0.2, -0.3], [0.2, -1.01, 0.17], [-0.31, 0.18, -1.12]]}], "infrared_active_frequencies_cm-1": [56, 65, 85, 97, 110, 135, 190, 203, 233, 239, 279, 295, 295, 323, 495, 506, 506, 563], "permittivity_that_each_adds": [0.03, 0.17, 0.75, 0.92, 0.63, 0.02, 0.07, 0.29, 0.01, 0.28, 0.08, 0.01, 0.0, 0.02, 0.34, 0.04, 0.16, 0.0], "other_optical_frequencies_cm-1": [56, 60, 74, 77, 93, 103, 113, 132, 192, 203, 205, 219, 244, 248, 255, 303, 419, 429, 515, 526], "highest_polar_longitudinal_frequency_cm-1": 572}, "structure": {"cell": {"a": 6.232, "c": 30.254}, "sites": [["Cs", "6c", 0, 0, 0.1279], ["Cs", "6c", 0, 0, 0.2822], ["Na", "6c", 0, 0, 0.4033], ["Cr", "3a", 0, 0, 0], ["Cr", "3b", 0, 0, 0.5], ["F", "18h", 0.142, 0.858, 0.4617], ["F", "18h", 0.1471, 0.8529, 0.0362]], "relaxed_in": "r²SCAN+U (U = 1 eV on Cr)", "starting_structure": "a measured one from the Crystallography Open Database"}, "ground_state": {"method": "r²SCAN+U", "program": "dft", "energy_above_hull_meV_per_atom": 0, "magnetic_order": "ferromagnetic", "kind_of_order_is_decided_in_this_method": false}, "notes_on_the_results": {"notes": ["Of the 3.84 that the ions add to the mean permittivity, 0.92 comes from the vibration at 97 cm⁻¹ (kinetic energy 39% F, 37% Cs and 17% Cr), 0.75 from that at 85 cm⁻¹ (47% Cs, 32% F and 14% Cr) and 0.63 from that at 110 cm⁻¹ (48% F, 29% Cs and 24% Cr). The lowest vibration that adds 0.1 or more is at 65 cm⁻¹ (94% Cs), and adds 0.17. The polar vibrations' mean frequency, weighted by what each adds and taken over inverse squares, is 110 cm⁻¹.", "The lowest optical vibration's kinetic energy is 75% Cs and 16% F, and the highest one's 52% F and 47% Cr.", "The structure's symmetry forbids piezoelectricity.", "For comparison, the crystal was relaxed again and calculated wholly in PBEsol, with a U of 2.8 eV on Cr. Its volume there is 0.7% smaller. Its gap on the k-mesh is then 3.67 eV. That gives a mean electronic permittivity of 2.44 and a static one of 7.30, with the lowest vibration at 48 cm⁻¹. That relaxation, and any run in PBEsol with phonons or Berry phases, count in this record's times, but not in its values.", "The remaining notes are on the crystal's structure and ground state.", "The magnetic order is undecided, since the lowest states are too close to rank with confidence."]}, "run_times": {"this_property": ["r²SCAN+U finite-difference Γ-point phonons with their ground state (20 atoms, 32 k-points, spin-polarised): 4.0 min on 16 vCPUs (Intel Xeon).", "r²SCAN+U single point with Berry-phase polarisation (20 atoms, 4×4×4 k-mesh, spin-polarised): 36 s on 4 vCPUs (Intel Xeon).", "r²SCAN+U single point with Berry-phase polarisation, 16 runs (20 atoms, 4×4×4 k-mesh, spin-polarised): 17 to 49 s each on 16 vCPUs, summing to 7.3 min.", "HSE06 single point (20 atoms, 16 k-points, spin-polarised): 43 s on 16 vCPUs (Intel Xeon).", "HSE06 DFPT permittivity and Born charges with their ground state (20 atoms, 16 k-points, further k-points of its own for the field's response, spin-polarised): 3.9 min on 32 vCPUs (Intel Xeon).", "PBEsol+U single point, 2 runs (20 atoms, spin-polarised): 12 s (32 k-points) and 23 s (108 k-points) on 4 vCPUs (AMD EPYC).", "PBEsol+U relaxation (20 atoms, 32 k-points, spin-polarised, 5 steps): 10 s on 16 vCPUs (AMD EPYC).", "PBEsol+U single point with band energies, 2 runs (20 atoms, 108 k-points, spin-polarised): 12 s (bands at 41 k-points) and 12 s (bands at 20 k-points) on 16 vCPUs (AMD EPYC).", "PBEsol+U DFPT Γ-point phonons, permittivity and Born charges with their ground state (20 atoms, 32 k-points, further k-points of its own for the field's response, spin-polarised): 2.1 min on 16 vCPUs (Intel Xeon).", "Together these used 6.0 vCPU-hours."]}}